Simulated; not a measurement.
{"formula": "KCeTe4", "space_group": "P4/nbm", "property": "band gap", "method": {"name": "HSE06, without phonons or spin–orbit coupling", "program": "dft", "known_error": "We have no test on such magnets, and in our tests on 44 magnetic insulators of 3d metals HSE06 missed the measured gap by 0.7 eV on average."}, "notes": ["The least direct gap is taken within one spin.", "Spin–orbit coupling, which is left out, may narrow this gap.", "In our tests on 257 tellurides, it took 0.2 eV off the gap in the median, and up to 0.6.", "HSE06's band edges were sought on its k-mesh, at points where the ground state's bands lie at or near their edges, and where its own levels pointed to a narrower gap. So a place that symmetry doesn't fix is usually taken from those bands, and is only rough.", "HSE06 with spin–orbit coupling isn't set up here for magnets.", "Coordinates of k are in the reciprocal axes of the conventional cell.", "The remaining notes are on the crystal's structure and ground state.", "r²SCAN leaves the 4f electron of trivalent Ce at the Fermi level, which can make an insulator a metal. A partly filled 4f shell has several states in r²SCAN, and a calculation can end in one that is up to 0.1 eV per atom above the lowest.", "r²SCAN+rVV10 can choose the wrong magnetic order, or give one to a crystal that really has none."], "caution": "The crystal's structure or ground state is in some doubt; see the notes after the results.", "values": {"band_gap_eV": 0.96, "gap_type": "between opposite spins", "valence_top_at": "Γ", "conduction_bottom_at": "near k = (0.25, 0.25, 0)", "least_direct_gap_eV": 1.8, "least_direct_gap_at": "near k = (0.25, 0.25, 0)", "band_gap_with_spin_orbit_eV": null}, "structure": {"origin_choice": 2, "cell": {"a": 6.948, "c": 8.696}, "sites": [["K", "2a", 0.25, 0.25, 0], ["Ce", "2b", 0.25, 0.25, 0.5], ["Te", "8m", 0.1079, 0.8921, 0.2801]], "relaxed_in": "r²SCAN+rVV10", "starting_structure": "a calculated one from the Open Quantum Materials Database"}, "ground_state": {"method": "r²SCAN+rVV10", "program": "dft", "energy_above_hull_meV_per_atom": 8, "band_gap_eV": 0.59, "magnetic_order": "ferromagnetic", "kind_of_order_is_decided_in_this_method": false}, "notes_on_the_results": {"notes": ["The valence top is in the minority spin, and the conduction bottom in the other.", "The remaining notes are on the crystal's structure and ground state.", "The magnetic order is undecided, since the lowest states are too close to rank with confidence."]}, "run_times": {"this_property": ["HSE06 single point with band energies, 2 runs (12 atoms, 3×3×3 k-mesh, bands at 9 k-points, spin-polarised): 6.8 to 8.1 min each on 16 vCPUs (Intel Xeon).", "PBEsol+U single point, 2 runs (12 atoms, 8 k-points, spin-polarised): 16 to 26 s each on 4 vCPUs (Intel Xeon).", "PBEsol+U search for the lowest filling of the orbitals (12 atoms, 8 k-points, spin-polarised, light settings): 49 s on 4 vCPUs (Intel Xeon).", "Together these used 4.1 vCPU-hours."]}}